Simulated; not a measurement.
{"formula": "Y4Mg3Fe", "space_group": "P4/mmm", "property": "Bader charges", "method": {"name": "r²SCAN, with Bader's analysis of the density", "program": "our DFT code", "known_error": "In our tests on over 100 crystals, our DFT code's and VASP's mean charges of an element differed by 0.01 e in the median, and by about 0.3 e at most, in perchlorates, where our DFT code's match a calculation with all the electrons."}, "notes": ["Sites are numbered by element in the order of the structure's list, and are given only where an element's atoms differ by 0.05 e or more.", "A Bader charge is not an oxidation state: in a salt it's usually smaller, and in an alloy it also counts how the atoms share the space.", "Our own script averages the atoms' charges, and gives any maximum of the density on a bond between two like atoms of a non-metal or metalloid to those atoms.", "Electrons between the atoms, as in an electride, count as an atom's unless the density has a maximum there.", "The remaining notes are on the crystal's structure and ground state.", "r²SCAN puts the magnetic metals Cr, Fe and Co too low in energy beside many of their compounds, so one that has been made can seem unstable, most of all where that element is among its competing phases.", "r²SCAN can give a metal moments that are too large, or that the real one lacks, and can choose the wrong order."], "caution": "The crystal's structure or ground state is in some doubt; see the notes after the results.", "structure": {"cell": {"a": 3.645, "c": 15.714}, "sites": [["Y", "2g", 0, 0, 0.13], ["Y", "2g", 0, 0, 0.3955], ["Mg", "1c", 0.5, 0.5, 0], ["Mg", "2h", 0.5, 0.5, 0.2601], ["Fe", "1d", 0.5, 0.5, 0.5]], "relaxed_in": "r²SCAN", "starting_structure": "a guess, made by putting other elements into a known structure and scaling its cell"}, "values": {"mean_charges_e": {"Y": 1.08, "Mg": -0.78, "Fe": -1.99}, "charges_of_unlike_sites_e": {"Y1": 0.94, "Y2": 1.22, "Mg1": -0.91, "Mg2": -0.71}, "mean_basin_volumes_Å3": {"Y": 22.0, "Mg": 29.4, "Fe": 32.3}}, "ground_state": {"method": "r²SCAN", "program": "our DFT code", "energy_above_hull_meV_per_atom": 70, "magnetic_order": "ferromagnetic"}, "notes_on_the_results": {"notes": ["The remaining notes are on the crystal's structure and ground state.", "The crystal's relaxation moved far from the starting structure."]}, "run_times": {"this_property": ["Our DFT code, r²SCAN single point with Bader charges (8 atoms, 400 k-points, spin-polarised): 73 s on 4 vCPUs (AMD EPYC)."]}}